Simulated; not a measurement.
{"material": "amorphous SiO₂/largely crystalline HfO₂ with an oxide layer of 50% Ba and 50% In, at 3.6×10¹⁴ cations/cm²", "family": "thinner and thicker dipole layers between amorphous silica and largely crystalline hafnia", "design": {"dopant": "Ba", "codopant": "In", "share": 50, "cations": 4}, "added_cations_1e14_per_cm2": {"Ba": 1.81, "In": 1.81}, "method": "Learned potentials made this structure. NEP89 quenched the two films, and PET-MAD relaxed them, and then, with every mass set to 25 u, melted the middle of the stack at 5000 K, held it at 3200 K for 4.5 ps, cooled it to 1400 K in 9 ps and then to 100 K, and relaxed it. r²SCAN at 500 eV (PAW, Γ point, dipole correction) then relaxed it for up to 12 steps, towards 0.12 eV/Å. Atoms tagged 0 stayed where the potentials put them, and those tagged 2 moved as one body. The undoped stacks' and crystalline oxides' values were calculated beforehand in the DFT code, with the same PAW files. A threshold shift is the vacuum step of a blank, which is the same stack with a layer of HfO₂, less this stack's. The blank's layer has as many cations as this one. What HSE06 adds to the blank is taken from a blank with eight. No cell was tested for whether bonds still join the silica to the hafnia.", "check_against_measurements": "At this dose the method failed its check. With La, Al and Y, mean shifts from the blank were 0.165 V off, where predicting no shift gives 0.166, though the three came out in the measured order. From the stack with no layer, which wasn't the check's zero, they were 0.05 V off. The measured values were interpolated or scaled from other doses, and the other elements and quantities are unchecked at this one. No measured shift was compared for Ba. No measured shift was compared for In.", "limits": "There is no silicon channel, gate metal or fixed charge, and the layer was put at the interface by hand. The potentials have no explicit long-range electrostatics. PET-MAD's energies favour large dipoles more than r²SCAN's do, so it probably exaggerates differences between layers. The slab's free faces can set its gap. The melt's height is fixed by an assumed volume for each oxide, which the added thickness mostly repeats.", "note": "This is one small glass. Its step scatters from glass to glass by 0.6 to 1.2 V, depending on the layer, so only the mean of many is a prediction. A state's shares are as the DFT code divides it among the atoms, and another division would give other shares.", "zero_of_the_shifts": "The blank only adds HfO₂ to HfO₂, which should shift nothing, yet its vacuum step lies 0.21 ± 0.05 V from that of the stack with no layer, for an unknown cause. So the zero of these shifts is unsure by about that much, and those from the blank were mostly more negative than the measured ones.", "threshold_shift_of_all_cells_V": {"mean": -0.468, "standard_error": 0.082, "cells": 128, "mean_from_the_stack_with_no_layer": -0.255}, "r2SCAN": {"vacuum_step_hafnia_less_silica_eV": -0.787, "slab_gap_eV": 3.076, "highest_filled_state_shares": {"O": 0.95, "Si": 0.0, "Hf": 0.05, "Ba": 0.0, "In": 0.0}, "lowest_empty_state_shares": {"O": 0.55, "Si": 0.01, "Hf": 0.11, "Ba": 0.01, "In": 0.32}, "threshold_shift_V": -1.032, "largest_force_left_eV_per_angstrom": 1.034, "dopants": {"Ba": {"effective_coordination_number": 5.32, "oxygen_bond_angstrom": 2.712, "share_of_its_oxygens_on_Si": 0.33, "share_of_its_oxygens_on_Hf": 0.75}, "In": {"effective_coordination_number": 3.98, "oxygen_bond_angstrom": 2.078, "share_of_its_oxygens_on_Si": 0.14, "share_of_its_oxygens_on_Hf": 1.0}}, "Si_O_Si_bridges": 44, "oxygens_on_one_Si": 8, "O_O_bonds": 0}, "structure_from_the_learned_potentials": {"cell_angstrom": [10.5, 10.5, 28.0], "elements": "O O O Si O O Si Si O O O O O O Si O O Si Si O O O Si O O Si Si Si Si O O O Si Si O O O O O O O O O Si O Si O O O O O O Si Si Si O Si O Si O Si O O Si O Si Si O O O O O O O Hf Hf O O O Hf O O O Hf O Hf Hf O O O O Hf O Hf O O Hf O Hf O Hf O O Hf O Hf O O O O O O Hf O O O O Hf Hf Hf O O O O O Hf O Hf O O O Hf Hf Hf O O Hf O Hf O O O O O O Ba In Ba O In O O O", "tags": "010101000100110001111001111100000010100001110011001100111000000011110011212111122111122221111111211112222122122221112211222111121211211221221121111111111", "positions_angstrom": [[1.491, 1.993, 8.747], [2.285, 4.335, 10.002], [9.067, 2.102, 5.241], [4.388, 9.361, 11.804], [9.126, 8.83, 7.399], [3.816, 6.001, 11.455], [10.117, 4.784, 8.123], [3.852, 3.66, 6.41], [1.049, 8.034, 7.466], [4.217, 8.722, 10.332], [8.272, 7.332, 5.398], [5.706, 0.946, 7.968], [7.264, 2.029, 9.802], [0.276, 10.178, 8.895], [5.2, 6.271, 7.025], [8.322, 10.027, 5.204], [3.523, 3.583, 7.97], [0.56, 1.045, 9.694], [2.504, 5.812, 10.623], [10.184, 4.13, 12.568], [7.859, 8.343, 11.422], [2.605, 4.09, 5.498], [10.39, 8.672, 8.401], [1.36, 0.746, 11.074], [8.984, 6.06, 11.408], [8.36, 1.932, 11.005], [7.293, 9.812, 11.155], [10.253, 5.049, 11.255], [1.323, 4.971, 5.872], [8.034, 4.657, 5.595], [4.728, 7.453, 6.019], [4.507, 6.543, 8.472], [7.152, 0.854, 8.719], [3.943, 8.838, 6.315], [2.32, 7.073, 9.606], [4.949, 4.838, 6.32], [10.136, 4.605, 9.711], [9.481, 3.463, 7.419], [6.614, 1.457, 5.522], [8.233, 0.871, 7.5], [0.058, 4.29, 5.133], [7.244, 9.965, 9.542], [2.362, 2.579, 12.753], [3.678, 7.815, 9.097], [1.112, 4.947, 7.5], [1.286, 8.006, 5.853], [9.766, 1.88, 10.196], [3.509, 2.11, 10.344], [4.82, 10.1, 5.888], [6.773, 6.34, 7.286], [7.985, 3.034, 12.063], [10.005, 7.925, 9.834], [9.26, 3.594, 5.802], [5.319, 1.043, 6.378], [2.717, 2.997, 9.218], [0.631, 6.282, 14.509], [2.704, 1.487, 11.626], [9.29, 6.03, 7.484], [9.034, 8.709, 5.774], [0.013, 8.662, 5.125], [8.076, 6.075, 6.402], [2.578, 8.879, 5.464], [1.52, 6.485, 5.376], [8.101, 0.973, 5.877], [5.889, 9.959, 11.885], [9.869, 7.247, 14.137], [9.296, 7.659, 11.283], [1.16, 5.832, 11.594], [3.565, 8.89, 7.894], [4.25, 2.17, 5.982], [3.539, 0.215, 12.223], [8.28, 0.458, 11.77], [6.949, 5.346, 22.169], [2.363, 6.699, 19.228], [4.237, 5.583, 22.269], [4.603, 6.343, 13.322], [8.874, 10.344, 17.623], [2.313, 5.151, 16.883], [9.631, 8.278, 15.364], [4.353, 1.681, 22.308], [8.261, 0.232, 22.311], [5.661, 1.657, 16.461], [10.116, 3.715, 17.937], [7.29, 7.532, 15.746], [7.097, 9.559, 15.291], [7.018, 7.274, 21.482], [1.455, 3.539, 20.699], [5.315, 7.296, 22.702], [0.035, 3.464, 22.288], [10.132, 6.885, 17.978], [2.705, 0.657, 18.966], [1.508, 3.118, 16.954], [4.633, 9.944, 17.261], [3.578, 8.554, 18.278], [8.42, 1.271, 19.986], [4.58, 6.92, 17.869], [9.611, 9.054, 22.104], [2.216, 8.552, 16.834], [3.658, 5.287, 18.423], [7.148, 8.34, 17.588], [9.482, 1.736, 18.281], [8.077, 8.032, 22.875], [8.364, 6.156, 20.338], [9.227, 5.083, 21.862], [5.744, 1.93, 20.875], [4.251, 1.542, 18.076], [2.767, 2.09, 21.226], [4.947, 5.37, 20.454], [0.443, 1.382, 17.026], [2.383, 4.996, 21.706], [3.032, 10.473, 22.468], [8.536, 8.987, 20.393], [6.439, 3.852, 20.72], [6.09, 0.556, 18.917], [3.252, 9.14, 20.21], [7.503, 3.831, 19.011], [10.31, 6.743, 22.348], [4.226, 8.91, 21.938], [6.782, 0.003, 17.091], [6.71, 3.482, 16.839], [4.684, 3.631, 22.783], [5.545, 10.491, 22.428], [8.072, 3.27, 21.767], [8.044, 1.99, 16.893], [0.81, 3.399, 15.122], [8.97, 5.242, 18.506], [7.054, 3.8, 14.916], [9.438, 1.775, 21.645], [2.371, 3.61, 18.92], [0.259, 0.326, 22.256], [3.202, 5.209, 14.058], [7.763, 4.596, 13.304], [6.881, 0.09, 20.802], [1.55, 4.271, 13.602], [8.458, 6.405, 14.164], [2.93, 7.324, 22.164], [1.74, 0.194, 20.735], [6.181, 5.383, 12.648], [1.347, 6.801, 20.957], [5.852, 8.745, 20.535], [0.368, 1.786, 20.074], [0.075, 5.095, 20.261], [0.889, 8.77, 21.071], [4.103, 8.347, 13.006], [5.636, 6.996, 14.971], [3.678, 10.368, 15.0], [1.184, 6.844, 16.496], [9.469, 0.432, 14.918], [10.091, 8.021, 12.679], [9.017, 8.514, 18.449], [4.982, 3.642, 18.075], [3.075, 1.998, 16.536], [7.71, 5.53, 16.981]]}, "structure_after_r2SCAN": {"cell_angstrom": [10.5, 10.5, 28.0], "elements": "O O O Si O O Si Si O O O O O O Si O O Si Si O O O Si O O Si Si Si Si O O O Si Si O O O O O O O O O Si O Si O O O O O O Si Si Si O Si O Si O Si O O Si O Si Si O O O O O O O Hf Hf O O O Hf O O O Hf O Hf Hf O O O O Hf O Hf O O Hf O Hf O Hf O O Hf O Hf O O O O O O Hf O O O O Hf Hf Hf O O O O O Hf O Hf O O O Hf Hf Hf O O Hf O Hf O O O O O O Ba In Ba O In O O O", "tags": "010101000100110001111001111100000010100001110011001100111000000011110011212111122111122221111111211112222122122221112211222111121211211221221121111111111", "positions_angstrom": [[1.491, 1.993, 8.747], [2.336, 4.284, 10.017], [9.067, 2.102, 5.241], [4.45, 9.264, 11.771], [9.126, 8.83, 7.399], [3.989, 5.943, 11.344], [10.117, 4.784, 8.123], [3.852, 3.66, 6.41], [1.049, 8.034, 7.466], [4.307, 8.716, 10.276], [8.272, 7.332, 5.398], [5.706, 0.946, 7.968], [7.293, 2.08, 9.738], [0.258, 10.19, 8.839], [5.2, 6.271, 7.025], [8.322, 10.027, 5.204], [3.523, 3.583, 7.97], [0.58, 1.018, 9.672], [2.623, 5.771, 10.6], [10.339, 4.104, 12.556], [8.136, 8.479, 11.539], [2.605, 4.09, 5.498], [10.39, 8.672, 8.401], [1.427, 0.623, 10.997], [9.152, 6.1, 11.488], [8.38, 2.018, 10.95], [7.388, 9.848, 11.21], [10.393, 5.052, 11.257], [1.323, 4.971, 5.872], [8.034, 4.657, 5.595], [4.728, 7.453, 6.019], [4.507, 6.543, 8.472], [7.152, 0.854, 8.719], [3.943, 8.838, 6.315], [2.361, 7.055, 9.62], [4.949, 4.838, 6.32], [10.165, 4.63, 9.715], [9.481, 3.463, 7.419], [6.614, 1.457, 5.522], [8.233, 0.871, 7.5], [0.058, 4.29, 5.133], [7.266, 9.995, 9.598], [2.416, 2.486, 12.628], [3.692, 7.81, 9.087], [1.112, 4.947, 7.5], [1.286, 8.006, 5.853], [9.807, 1.855, 10.197], [3.561, 2.014, 10.266], [4.82, 10.1, 5.888], [6.773, 6.34, 7.286], [8.095, 3.231, 11.894], [10.11, 7.931, 9.855], [9.26, 3.594, 5.802], [5.319, 1.043, 6.378], [2.745, 2.954, 9.212], [0.961, 6.065, 14.444], [2.772, 1.368, 11.55], [9.29, 6.03, 7.484], [9.034, 8.709, 5.774], [0.013, 8.662, 5.125], [8.076, 6.075, 6.402], [2.578, 8.879, 5.464], [1.52, 6.485, 5.376], [8.101, 0.973, 5.877], [5.973, 9.822, 11.957], [10.284, 7.201, 14.22], [9.515, 7.694, 11.366], [1.304, 5.816, 11.591], [3.565, 8.89, 7.894], [4.25, 2.17, 5.982], [3.612, 0.118, 12.178], [8.204, 0.615, 11.8], [7.807, 5.058, 22.024], [3.35, 6.445, 19.126], [5.095, 5.295, 22.123], [4.843, 6.241, 13.228], [9.693, 10.19, 17.457], [3.145, 4.964, 16.736], [10.48, 8.233, 15.391], [5.212, 1.392, 22.163], [9.119, -0.056, 22.165], [6.498, 1.396, 16.315], [10.952, 3.558, 17.798], [7.432, 7.18, 15.907], [7.452, 9.149, 15.285], [7.877, 6.986, 21.337], [2.313, 3.251, 20.554], [6.174, 7.008, 22.556], [0.893, 3.176, 22.143], [10.938, 6.634, 17.842], [3.506, 0.398, 18.818], [2.332, 2.932, 16.849], [5.377, 9.741, 17.141], [4.407, 8.29, 18.14], [9.264, 0.981, 19.849], [5.53, 6.681, 17.607], [10.47, 8.766, 21.958], [2.965, 8.26, 16.845], [4.524, 5.06, 18.24], [7.92, 8.187, 17.629], [10.219, 1.624, 18.166], [8.936, 7.744, 22.73], [9.222, 5.868, 20.192], [10.085, 4.795, 21.717], [6.602, 1.642, 20.73], [5.023, 1.25, 17.918], [3.626, 1.802, 21.081], [5.805, 5.082, 20.308], [1.277, 1.216, 17.039], [3.241, 4.708, 21.56], [3.89, 10.184, 22.322], [9.394, 8.699, 20.248], [7.297, 3.564, 20.575], [6.922, 0.306, 18.757], [4.118, 8.896, 20.062], [8.423, 3.465, 18.871], [11.168, 6.455, 22.203], [5.085, 8.622, 21.793], [7.628, -0.251, 16.996], [7.483, 3.241, 16.731], [5.542, 3.343, 22.638], [6.403, 10.203, 22.283], [8.93, 2.982, 21.622], [8.916, 1.834, 16.628], [1.363, 3.199, 15.104], [9.765, 5.035, 18.37], [7.441, 3.814, 14.836], [10.296, 1.487, 21.5], [3.23, 3.39, 18.764], [1.117, 0.038, 22.11], [3.502, 5.005, 13.911], [8.057, 4.697, 13.238], [7.739, -0.198, 20.657], [1.776, 4.19, 13.542], [8.808, 6.458, 14.33], [3.788, 7.036, 22.019], [2.599, -0.094, 20.59], [6.488, 5.463, 12.527], [2.205, 6.513, 20.811], [6.71, 8.456, 20.39], [1.198, 1.548, 19.932], [0.938, 4.824, 20.116], [1.747, 8.482, 20.926], [4.207, 8.209, 12.937], [5.813, 6.838, 14.891], [5.028, 10.321, 14.716], [1.925, 6.62, 16.302], [10.668, 0.312, 14.966], [10.394, 7.973, 12.729], [9.891, 8.33, 18.225], [5.822, 3.373, 17.968], [3.875, 1.78, 16.362], [8.325, 5.322, 16.972]]}, "run_times": ["melt and quench of 2 cells with the learned potential PET-MAD, 64 runs (153 atoms): 2,117 to 4,718 s each on 4 vCPUs (AMD EPYC, Intel Xeon).", "r²SCAN relaxation, 128 runs (153 atoms): 93 to 873 s each on 16 vCPUs (AMD EPYC, Intel Xeon).", "HSE06 single point, 4 runs (153 atoms): 339 to 853 s each on 16 vCPUs (AMD EPYC, Intel Xeon)."]}